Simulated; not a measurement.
{"step": "CH3CHO* → CH2CHO* + H*", "face": "Cu(111)", "about": "Part of a network of reactions for the thermal atomic layer deposition of Cu on itself. The slab was cut from the crystal at rev-vdW-DF2's lattice (a = 3.608 Å), and is 6.2 Å thick, with its lowest 50% of atoms held. In rev-vdW-DF2's tests of this slab with Cl, CO and an adatom, a finer k-mesh than the energies' moved an energy of adsorption by up to 0.02 eV (1.4%), a wider cell (where the site was the same) by 0.03 eV (2.2%), and more held layers by 0.04 eV (3.0%), where the percentages are of those energies' mean size.", "method": "Plane-wave PAW DFT in our DFT code. rev-vdW-DF2 made the structures and vibrations, from starts that learned potentials proposed, and r²SCAN+rVV10, optB88-vdW and RPBE are single points on those structures. optB88-vdW is close kin to rev-vdW-DF2, so their agreement shows little, and RPBE has no dispersion, so it binds large fragments too weakly. A star marks what is adsorbed. Each fragment is alone in its cell on a clean face, where a film that grows is crowded and rough. Energies are electronic, with no zero-point energy unless they say so. The slab is Cu64, with its lowest 32 atoms held, in a cell of 0.90 nm² by 25 Å, with a dipole correction. Its k-mesh is 2×2 shifted for structures and 4×4 shifted for energies, which are extrapolated from a Gaussian smearing of 0.2 eV. Each energy had a search for lower electronic states. rev-vdW-DF2's also tested for a magnet, and the other methods have spin only where it found one. Wavenumbers are with the slab held still, so by the reduced mass the stretch of a bond to one of its atoms is too low, by up to about half where that atom is much the lighter. Reactants and products are each at their lowest found, and apart, from runs that aren't among those timed here. Free molecules and solids were relaxed in rev-vdW-DF2 too, in cells and meshes of their own, and each method has one cutoff for them and the slab. Atoms count as bonded within 1.22 times the sum of their covalent radii plus 0.1 Å, and hollows of different stacking aren't told apart.", "search": "The learned potential PET-MAD began 18 scans and 40 guesses with the bonds half made, and refined the lowest, which it also tried at 24 other places. Another learned potential climbed from 32 copies of the lowest tops. DFT tried 3 of the lowest paths, and a lower one may exist. Moves between sites and conformers are taken to be faster than the step. One calculator jumped between all these structures, which is the likely cause of any warning on its trajectory's energy.", "known_errors": ["Against 15 barriers of small molecules on Ru, Rh, Ir and NiAl, derived from measurements (three are those of functionals that match molecular beams, one of them RPBE), the mean absolute error was 0.41 eV (46% of the mean size) in rev-vdW-DF2, 0.50 (55%) in r²SCAN+rVV10, 0.35 (39%) in optB88-vdW and 0.16 (18%) in RPBE. On average rev-vdW-DF2 put the 7 from the gas 0.56 eV (77%) too low, the 5 splittings on the surface 0.29 eV (31%) too low and the 3 recombinations 0.28 eV (22%) too high. In rev-vdW-DF2, 29 differences between them of over 0.2 eV (0.87 on average) were 58% off, and 86% had the right sign. So rev-vdW-DF2 missed our pass mark (0.2 eV and 25%, with differences under 50% off and 85% right in sign). RPBE met it. Trends between faces are barely tested. No measured case had a halogen, a precursor or a large ligand, or was on Mo or a silicide.", "A random 162 steps were searched again on PET-MAD alone, about three times as hard and from another seed. In rev-vdW-DF2 its top was over 0.1 eV lower (about 14% of a typical barrier) in 24, and that much higher in 11. Only 10 of the lower ones were converged saddles that lead to the products, and those were at most 0.5 eV lower.", "As a test of the program alone, VASP made r²SCAN+rVV10 single points on the same structures for 1099 steps of smaller fragments without spin. Its barriers differed from our DFT code's by a mean 0.004 eV (0.6% of their mean size), and by at most 0.03."], "outcome": "The top is a saddle that was converged on DFT's forces, with a negative curvature along its mode. DFT relaxations from its two sides gave the structures before and after it. Those could stop at 0.05 eV/Å, so either may be a shelf and no true minimum.", "top_above_the_reactants_eV": {"rev-vdW-DF2": 0.98, "r²SCAN+rVV10": 0.78, "optB88-vdW": 1.06, "RPBE": 1.48, "range": "0.70 eV, 65% of their mean size (0.28 eV without RPBE)"}, "top_above_the_free_molecule_eV": {"rev-vdW-DF2": 0.62, "r²SCAN+rVV10": 0.25, "optB88-vdW": 0.65, "RPBE": 1.62, "range": "1.37 eV, 175% of their mean size (0.40 eV without RPBE)", "signs": "agree"}, "reaction_energy_eV": {"rev-vdW-DF2": 0.17, "r²SCAN+rVV10": -0.18, "optB88-vdW": 0.24, "RPBE": 0.72, "range": "0.90 eV, 275% of their mean size (0.42 eV without RPBE)", "signs": "differ"}, "rates": {"about": "By transition-state theory, at kT/h over the highest in free energy of the top and the two sides, with no tunnelling, diffusion or count of equivalent paths. Where two fragments meet, a constant is per site, and is to be multiplied by both coverages. The adsorbate's atoms vibrate harmonically on a rigid slab, with imaginary modes and those under 50 cm⁻¹ raised to that, which understates the entropy of what is loosely bound.", "°C": [200, 300, 400], "forward": {"rev-vdW-DF2_zero_point_change_to_the_top_eV": -0.18, "rev-vdW-DF2_prefactor_over_the_top_at_300_°C_per_s": "2.3e+11", "log10_rate_constant_per_s": {"rev-vdW-DF2": [2.9, 4.4, 5.4], "r²SCAN+rVV10": [5.0, 6.1, 6.9], "optB88-vdW": [2.0, 3.6, 4.8], "RPBE": [-2.5, -0.1, 1.7], "range": [7.5, 6.2, 5.2], "range_without_RPBE": [3.0, 2.5, 2.1]}}, "backward": {"rev-vdW-DF2_zero_point_change_to_the_top_eV": -0.06, "rev-vdW-DF2_prefactor_over_the_top_at_300_°C_per_s": "2.0e+13", "log10_rate_constant_per_s": {"rev-vdW-DF2": [5.2, 6.7, 7.7], "r²SCAN+rVV10": [3.7, 5.4, 6.6], "optB88-vdW": [5.1, 6.6, 7.6], "RPBE": [5.8, 7.2, 8.1], "range": [2.1, 1.8, 1.5], "range_without_RPBE": [1.5, 1.3, 1.1]}}, "from_the_gas": {"about": "Of an ideal gas that is trapped at every collision, and then either leaves or takes this step, on 15 sites a nm².", "collisions_per_site_and_s_at_10_Pa": [12000.0, 11000.0, 10000.0], "log10_chance_per_collision": {"rev-vdW-DF2": [-9.6, -8.6, -7.8], "r²SCAN+rVV10": [-5.7, -5.4, -5.1], "optB88-vdW": [-10.0, -8.9, -8.1], "RPBE": [-20.3, -17.4, -15.3], "range": [14.6, 12.0, 10.2], "range_without_RPBE": [4.3, 3.5, 3.0]}}}, "in_rev-vdW-DF2": {"apart": {"CH3CHO*": "O to 1 Cu", "CH2CHO*": "C to 1 Cu (×2); O to 2 Cu", "H*": "H to 3 Cu"}, "along_the_path": {"before": {"eV_against_the_top_on_the_structures_mesh": -0.93, "parting_C1–H4_Å": 1.1, "bonded": "O to 1 Cu"}, "top": {"eV_against_the_top_on_the_structures_mesh": 0.0, "parting_C1–H4_Å": 1.58, "bonded": "H to 1 Cu; O to 2 Cu"}, "after": {"eV_against_the_top_on_the_structures_mesh": -0.73, "parting_C1–H4_Å": 3.47, "bonded": "C to 1 Cu (×2); H to 3 Cu; O to 2 Cu"}}, "at_the_top": {"bonds_to_the_slab_Å": {"H4–Cu(s)": [1.74], "O7–Cu(s)": [2.16, 2.2]}, "own_bonds_Å": {"C1–H2": 1.09, "C1–H3": 1.09, "C1–C5": 1.42, "C5–H6": 1.1, "C5–O7": 1.3}, "bader_charge_e": -0.5, "bader_charges_e": {"C1": -0.11, "H2": 0.06, "H3": 0.07, "H4": -0.1, "C5": 0.65, "H6": 0.05, "O7": -1.11}, "work_function_eV": {"clean": 5.02, "with_it": 4.47}, "d_band_centre_of_the_bonded_atoms_when_clean_eV": -2.44, "largest_move_of_a_slab_atom_Å": 0.11, "wavenumbers_cm-1": "976i 71 101 119 166 224 360 499 512 803 888 915 966 1154 1192 1249 1377 1432 2928 3016 3117", "structure_Å": "C1 0.00 0.00 2.44; H2 0.31 -0.92 2.95; H3 -1.01 0.36 2.67; H4 -0.57 -0.63 1.11; C5 0.99 0.99 2.22; H6 2.04 0.75 2.47; O7 0.72 2.19 1.79; Cu(s) 0.70 -0.04 0.07; Cu(s) 1.96 2.31 0.03; Cu(s) -0.63 2.31 0.06"}}, "notes": ["In RPBE the reactant lies above the free molecule at this structure, so that method's rates here mean little.", "No barrier was sought between the gas and its adsorbed state."], "run_times": ["a search for a fragment's poses with the learned potential PET-MAD (71 atoms): 904 s on 16 vCPUs (Intel Xeon).", "a search for a step's saddles with the learned potential PET-MAD (71 atoms): 738 s on 16 vCPUs (AMD EPYC).", "rev-vdW-DF2 search for a saddle and its ends in our DFT code, with the learned potential PET-MAD choosing the steps (71 atoms): 1,192 s on 16 vCPUs (Intel Xeon).", "rev-vdW-DF2 relaxation of a slab in our DFT code (64 atoms): 33 s on 16 vCPUs (AMD EPYC).", "rev-vdW-DF2 single point on a slab in our DFT code, with a search for lower electronic states, 3 runs (64 to 71 atoms): 22 to 469 s each on 16 vCPUs (AMD EPYC).", "r²SCAN+rVV10 single point on a slab in our DFT code, with a search for lower electronic states, 2 runs (64 to 71 atoms): 210 to 573 s each on 16 vCPUs (AMD EPYC, Intel Xeon).", "optB88-vdW single point on a slab in our DFT code, with a search for lower electronic states, 2 runs (64 to 71 atoms): 71 to 73 s each on 16 vCPUs (Intel Xeon).", "RPBE single point on a slab in our DFT code, with a search for lower electronic states, 2 runs (64 to 71 atoms): 50 to 72 s each on 16 vCPUs (AMD EPYC).", "searches for saddles and their ends with a learned potential, and not DFT (71 atoms): 21 s on one shared H100.", "rev-vdW-DF2 force constants of an adsorbate by finite differences in our DFT code, 2 runs (71 atoms): 342 to 396 s each on 16 vCPUs (AMD EPYC)."]}